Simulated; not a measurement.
{"formula": "Bi6HfO8(PO4)2", "space_group": "C2", "property": "Pockels effect", "method": {"name": "r²SCAN perturbation theory for χ⁽²⁾, the Raman tensors, the Born charges and the vibrations at Γ, in a clamped cell at 0 K and at low optical frequency", "program": "The DFT code, with our own scripts for combining those by Veithen, Gonze and Ghosez's formula", "known_error": "In our tests on ten bulk crystals with gaps over 1.5 eV in r²SCAN, a main entry was typically 16% from the measured one and 0.6 to 1.3 times it, but three or four times off against films of AlN and GaN, and other entries were rougher."}, "notes": ["r is in Voigt's notation, with x along a, y along b and z normal to both. Symmetry gives the entries that aren't listed, and all change sign in the inverted crystal.", "Each largest value is over all polarisations of the light and directions of the field. The field's sense, which isn't given, is the one that makes r positive, and its parts' signs follow that.", "A field E changes the refractive index n by −n³rE/2.", "The electrons' and the ions' parts are given for the six largest entries only.", "Where a cation has a lone pair, as Pb, Bi and Sn can, r²SCAN can greatly overstate the polar distortion, as it did in PbTiO₃ and Sn₂P₂S₆.", "The tests that give the known error had no compound of Bi.", "The values leave out spin–orbit coupling.", "The remaining notes are on the crystal's structure and ground state.", "With spin–orbit coupling a gap in r²SCAN is usually too narrow, so it needn't be nearer the real one than the gap without."], "structure": {"cell": {"a": 15.581, "b": 5.458, "c": 11.429, "beta": 132.78}, "sites": [["Bi", "4c", 0.0089, 0, 0.3503], ["Bi", "4c", 0.1654, 0.4974, 0.6786], ["Bi", "4c", 0.1799, 0.5556, 0.0174], ["Hf", "2a", 0, 0.9827, 0], ["P", "4c", 0.1326, 0.4794, 0.2774], ["O", "2b", 0, 0.2493, 0.5], ["O", "2b", 0, 0.7638, 0.5], ["O", "4c", 0.0507, 0.6972, 0.166], ["O", "4c", 0.0683, 0.2427, 0.172], ["O", "4c", 0.1383, 0.4644, 0.4144], ["O", "4c", 0.1465, 0.7367, 0.8189], ["O", "4c", 0.1474, 0.2304, 0.8142], ["O", "4c", 0.1529, 0.9294, 0.058], ["O", "4c", 0.2486, 0.5017, 0.318]], "relaxed_in": "r²SCAN", "starting_structure": "a guess, made by putting other elements into another crystal's structure, and relaxing or resizing it with learned potentials"}, "values": {"largest_r_pm_per_V": 4.36, "largest_n3r_pm_per_V": 45.5, "largest_n3r_over_the_permittivity_along_the_field_pm_per_V": 1.18, "of_the_largest_r": {"light_polarised": "at θ = 42° from z and φ = 98° from x", "field": "at θ = 33° from z and φ = 86° from x", "electrons_part_pm_per_V": 0.24, "ions_part_pm_per_V": 4.12, "clamped_permittivity_along_the_field": 44.3, "vibrations_that_give_most": [{"frequency_cm-1": 49, "part_pm_per_V": 0.93, "kinetic_energy": "51% on Bi and 39% on O"}]}, "of_the_largest_n3r_over_the_permittivity": {"light_polarised": "at θ = 47° from z and φ = 115° from x", "field": "at θ = 56° from z and φ = 151° from x", "refractive_index": 2.169, "r_pm_per_V": 3.13, "electrons_part_pm_per_V": 0.18, "ions_part_pm_per_V": 2.95, "clamped_permittivity_along_the_field": 27.1, "vibrations_that_give_most": [{"frequency_cm-1": 104, "part_pm_per_V": 1.0, "kinetic_energy": "74% on O, 14% on Bi and 12% on P"}]}, "r_pm_per_V": {"r43": 3.69, "r32": 2.91, "r61": 1.77, "r22": 1.48, "r52": -0.6, "r41": 0.38, "r12": 0.35, "r63": -0.3}, "electrons_parts_pm_per_V": {"r43": 0.15, "r32": 0.15, "r61": 0.05, "r22": 0.28, "r52": -0.01, "r41": 0.0}, "ions_parts_pm_per_V": {"r43": 3.53, "r32": 2.76, "r61": 1.73, "r22": 1.2, "r52": -0.59, "r41": 0.39}, "refractive_indices_for_light_polarised": {"at θ = 84° from z and φ = 180° from x": 2.075, "along b": 2.172, "at θ = 6° from z and φ = 0° from x": 2.202}}, "ground_state": {"method": "r²SCAN", "program": "dft", "energy_above_hull_meV_per_atom": 0, "magnetic_order": "none"}, "notes_on_the_results": {"notes": ["The electrons' response keeps r²SCAN's own gap, which is about 3.4 eV on its k-mesh, though a mesh can miss the band edges. The cell is clamped, as above its acoustic resonances, so the part that a piezoelectric strain adds is left out.", "An assumed error of 0.06 eV/Å² in the force constants could change the largest r by about 0.56 pm/V.", "The product n³r is largest for about the same light and field as r.", "An assumed error of 0.06 eV/Å² in the force constants could change the r in the largest n³r over the permittivity by about 0.37 pm/V.", "The remaining notes are on the crystal's structure and ground state.", "Without spin–orbit coupling, a wide gap in r²SCAN of an oxide of Bi is typically within about 10% of the measured edge of absorption."]}, "run_times": {"this_property": ["r²SCAN DFPT Raman tensors and χ⁽²⁾ with their ground state (25 atoms, 18 k-points, 75-point k-mesh for the density and further k-points of its own for the field's response): 3.3 min on 16 vCPUs (Intel Xeon).", "r²SCAN DFPT Γ-point phonons, permittivity and Born charges with their ground state (25 atoms, 24 k-points, further k-points of its own for the field's response): 1.8 min on 16 vCPUs (AMD EPYC).", "r²SCAN DFPT Γ-point phonons with their ground state (25 atoms, 120 k-points): 4.3 min on 16 vCPUs (AMD EPYC).", "Together these used 2.5 vCPU-hours."]}}